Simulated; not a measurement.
{"formula": "Cs2CdGe3Se8", "space_group": "P2_12_12_1", "property": "relaxed structure and ground state", "method": {"name": "PBEsol", "program": "dft", "in_general": "The crystal is relaxed with density functional theory in a plane-wave PAW code, using PBEsol, a GGA functional, with spin. DFT starts from a learned potential's guess (PET-MAD or PET-OMat) where that lies near the starting structure, and from the starting structure too where the guess goes far. A few collinear magnetic orders are tried wherever a moment survives, and the relaxation keeps the starting symmetry unless such an order lowers it. All this is at 0 K, for perfectly ordered crystals, without zero-point energy, spin–orbit coupling, a Hubbard U or long-range dispersion forces."}, "structure": {"cell": {"a": 7.698, "b": 12.689, "c": 17.71}, "sites": [["Cs", "4a", 0.228, 0.1945, 0.3476], ["Cs", "4a", 0.2448, 0.1196, 0.9488], ["Cd", "4a", 0.0182, 0.0018, 0.6531], ["Ge", "4a", 0.0162, 0.5273, 0.3456], ["Ge", "4a", 0.2355, 0.556, 0.6763], ["Ge", "4a", 0.2413, 0.5605, 0.0182], ["Se", "4a", 0.0071, 0.9112, 0.263], ["Se", "4a", -0.0019, 0.403, 0.4495], ["Se", "4a", 0.0086, 0.1314, 0.7696], ["Se", "4a", 0.0148, 0.1258, 0.5329], ["Se", "4a", 0.2153, 0.3723, 0.6436], ["Se", "4a", 0.2271, 0.1367, 0.1512], ["Se", "4a", 0.2312, 0.3761, 0.0498], ["Se", "4a", 0.239, 0.3663, 0.8408]], "relaxed_in": "PBEsol", "starting_structure": "a measured one from the Crystallography Open Database", "before_relaxation": {"space_group": "P2_12_12_1", "cell": {"a": 7.705, "b": 12.682, "c": 17.821}, "sites": [["Cs", "4a", 0.2319, 0.1877, 0.3469], ["Cs", "4a", 0.2455, 0.1227, 0.9483], ["Cd", "4a", 0.0206, 0.0009, 0.6529], ["Ge", "4a", 0.0205, 0.527, 0.3455], ["Ge", "4a", 0.2355, 0.5508, 0.6759], ["Ge", "4a", 0.2397, 0.5618, 0.0166], ["Se", "4a", 0.002, 0.9136, 0.2626], ["Se", "4a", 0.0029, 0.4026, 0.4477], ["Se", "4a", 0.0079, 0.1244, 0.7716], ["Se", "4a", 0.0149, 0.1254, 0.5337], ["Se", "4a", 0.2187, 0.3691, 0.6398], ["Se", "4a", 0.2219, 0.1349, 0.1502], ["Se", "4a", 0.2316, 0.3803, 0.0514], ["Se", "4a", 0.2381, 0.3667, 0.8421]]}}, "values": {"volume_Å3_per_atom": 30.89, "density_g_per_cm3": 4.71, "formation_energy_eV_per_atom": -0.617, "band_gap_eV": 1.43, "least_direct_gap_eV": 1.46, "magnetic_order": "none"}, "measured": ["Measured at an unlisted temperature: a = 7.705 Å, b = 12.682 Å and c = 17.821 Å (Morris et al., Chemistry of Materials, 2013; COD 4001810). The relaxed volume is 0.7% smaller. In the measured cell, the relaxed fractional coordinates put every atom within 0.10 Å of its measured place."], "notes_on_the_results": {"notes": ["Relaxed Cs₂CdGe₃Se₈: space group P2_12_12_1, 56 atoms in the primitive cell, 30.89 Å³ per atom, 4.71 g/cm³", "Neighbours: Cs1 has 10 Se at 3.55 to 4.33 Å and 4 Ge at 4.34 to 4.53 Å [1 more Se at 4.81 Å]. Cs2 has 9 Se at 3.59 to 3.95 Å. Cd has 4 Se at 2.62 to 2.65 Å [CdSe₄ tetrahedron, angles 97 to 117°]. Ge1, Ge2 and Ge3 have 4 Se at 2.32 to 2.43 Å [GeSe₄ tetrahedron, angles 97 to 117°]. Se1 and Se7 have 2 Ge at 2.39 to 2.43 Å (82 to 101° apart) and 3 Cs at 3.72 to 4.25 Å. Se2 has 2 Ge at 2.39 and 2.43 Å (102° apart) and 3 Cs (1 at 3.66, 1 at 3.78 and 1 at 4.33 Å). Se3 and Se6 have 1 Ge at 2.32 to 2.33 Å, 1 Cd at 2.63 to 2.64 Å (Ge–Se–Cd 95 to 102°) and 2 Cs at 3.55 to 3.72 Å. Se4 has 1 Ge at 2.32 Å, 1 Cd at 2.65 Å (Ge–Se–Cd 96°) and 3 Cs (1 at 3.77, 1 at 3.81 and 1 at 3.92 Å). Se5 has 2 Ge at 2.40 and 2.41 Å (82° apart) and 2 Cs at 3.85 and 4.04 Å. Se8 has 1 Ge at 2.32 Å, 1 Cd at 2.62 Å (Ge–Se–Cd 103°) and 1 Cs at 3.67 Å. The shortest Ge–Ge distance is 3.17 Å and Cd–Ge 3.66 Å.", "Formation energy: −0.617 eV per atom, from bcc Cs (space group Im-3m), hcp Cd (space group P6_3/mmc), Ge (space group Fd-3m) and trigonal Se (space group P3_121).", "Magnetism: no moments survive from a start with parallel spins.", "Band gap (PBEsol): 1.43 eV, indirect, from a point near k = (0, 0.33, 0) to Γ. At their nearest, the two edges' k-points lie 0.17 Å⁻¹ apart. The least direct gap is 1.46 eV, at Γ. Here k is in the reciprocal axes of the conventional cell."]}, "run_times": {"this_calculation": ["The learned potential PET-MAD, first guess at the structure, which DFT may not use (56 atoms): 22 s on 4 vCPUs (AMD EPYC).", "PBEsol single point, 2 runs (56 atoms): 37 s (6 k-points, spin-polarised) and 66 s (45 k-points) on 16 vCPUs (AMD EPYC).", "PBEsol relaxation (56 atoms, 6 k-points, 7 steps): 54 s on 16 vCPUs (AMD EPYC).", "PBEsol single point with band energies, 2 runs (56 atoms, 8 k-points): 1.9 min (bands at 18 k-points) and 2.1 min (bands at 28 k-points) on 16 vCPUs.", "Together these used 1.8 vCPU-hours."]}}